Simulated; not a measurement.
{"series": "The ions of M(C4H6), in the gas", "what_changes": "the central atom, M", "about": "These values are gathered from the members' own records, and the series may have further members that aren't given here. A pair of members is compared in the methods that have both. The methods disagree on it if two put it in opposite orders, each by more than any stated margin, and it's otherwise too close to tell if one is within that margin. Signs are counted likewise. A percentage is null where the mean size is within the margin. Agreement between methods doesn't show that they're right.", "quantities": [{"quantity": "the vertical ionisation energy, in eV", "methods_and_checks": ["Single points in PySCF, in a triple-zeta basis with diffuse functions (quadruple zeta for CCSD(T)), on ωB97X-D3(BJ) structures, with a shared spin–orbit shift and, unless the value is vertical, zero-point energy. A member may never have been made. The check that follows covers only the members that are marked as within it. On 24 measured vertical ionisation energies of transition metals' compounds (d⁰ and d¹⁰ halides and oxides, metallocenes and two carbonyls), ωB97M-V is off by a mean of 0.22 eV (2.3%), which passes the limit of 5% that was set beforehand, as do its trends."], "members": [{"member": "Mo(C4H6)", "note": "The methods disagree on the spin of Mo(C4H6): the quintet is lower in PBE0-D3(BJ) and r²SCAN-D4, by up to 0.14 eV. The relaxed Mo(C4H6) is taken as the triplet in every method.", "ωB97M-V": 5.99, "PBE0-D3(BJ)": 5.94, "r²SCAN-D4": 5.96, "B2GP-PLYP-D3(BJ)": 6.07, "CCSD(T)": 6.07}, {"member": "Fe(C4H6)", "note": "In ωB97M-V, Fe(C4H6)⁺ at the neutral's structure is a mixture of spins (⟨S²⟩ is 4.07, against 3.75 for a pure quartet), and no energy is corrected for that.", "ωB97M-V": 6.73, "PBE0-D3(BJ)": 6.88, "r²SCAN-D4": 6.93, "B2GP-PLYP-D3(BJ)": 6.93, "CCSD(T)": 6.95}, {"member": "Ru(C4H6)", "ωB97M-V": 6.43, "PBE0-D3(BJ)": 6.36, "r²SCAN-D4": 6.36, "B2GP-PLYP-D3(BJ)": 6.5, "CCSD(T)": 6.55}, {"member": "Rh(C4H6)", "ωB97M-V": 6.41, "PBE0-D3(BJ)": 6.45, "r²SCAN-D4": 6.44, "B2GP-PLYP-D3(BJ)": 6.36, "CCSD(T)": 6.35}, {"member": "Ir(C4H6)", "ωB97M-V": 6.37, "PBE0-D3(BJ)": 6.49, "r²SCAN-D4": 6.65, "B2GP-PLYP-D3(BJ)": 6.4, "CCSD(T)": 6.49}], "agreement": {"margin": 0.05, "all methods": {"on_each_member's_sign": {"agree": 5, "disagree": 0}, "on_each_pair's_order": {"agree": 7, "disagree": 2, "too_close_to_tell": 1}}, "PBE0-D3(BJ) against ωB97M-V": {"on_each_member's_sign": {"agree": 5, "disagree": 0}, "on_each_pair's_order": {"agree": 7, "disagree": 1, "too_close_to_tell": 2}, "mean_difference": 0.038, "mean_absolute_difference_as_percent_of_the_mean_size": 1.3, "mean_absolute_difference_in_changes_between_members_as_percent_of_their_mean_size": 39.6}, "r²SCAN-D4 against ωB97M-V": {"on_each_member's_sign": {"agree": 5, "disagree": 0}, "on_each_pair's_order": {"agree": 7, "disagree": 1, "too_close_to_tell": 2}, "mean_difference": 0.082, "mean_absolute_difference_as_percent_of_the_mean_size": 1.9, "mean_absolute_difference_in_changes_between_members_as_percent_of_their_mean_size": 60.4}, "B2GP-PLYP-D3(BJ) against ωB97M-V": {"on_each_member's_sign": {"agree": 5, "disagree": 0}, "on_each_pair's_order": {"agree": 8, "disagree": 0, "too_close_to_tell": 2}, "mean_difference": 0.066, "mean_absolute_difference_as_percent_of_the_mean_size": 1.3, "mean_absolute_difference_in_changes_between_members_as_percent_of_their_mean_size": 35.7}, "CCSD(T) against ωB97M-V": {"on_each_member's_sign": {"agree": 5, "disagree": 0}, "on_each_pair's_order": {"agree": 8, "disagree": 0, "too_close_to_tell": 2}, "mean_difference": 0.096, "mean_absolute_difference_as_percent_of_the_mean_size": 1.9, "mean_absolute_difference_in_changes_between_members_as_percent_of_their_mean_size": 39.0}}}, {"quantity": "the adiabatic ionisation energy, in eV", "methods_and_checks": ["Single points in PySCF, in a triple-zeta basis with diffuse functions (quadruple zeta for CCSD(T)), on ωB97X-D3(BJ) structures, with a shared spin–orbit shift and, unless the value is vertical, zero-point energy. A member may never have been made. Each ion has the lowest form that any start reached. Other isomers weren't searched for, and may lie lower. The check that follows covers only the members that are marked as within it. On 23 measured adiabatic ionisation energies of transition metals' compounds (small oxides, carbonyls, Cp compounds and three monofluorides), ωB97M-V is off by a mean of 0.22 eV (2.9%), which passes the limit of 5% that was set beforehand, as do its trends."], "members": [{"member": "Mo(C4H6)", "note": "The methods disagree on the spin of Mo(C4H6): the quintet is lower in PBE0-D3(BJ) and r²SCAN-D4, by up to 0.14 eV. The relaxed Mo(C4H6) is taken as the triplet in every method.", "ωB97M-V": 5.7, "PBE0-D3(BJ)": 5.69, "r²SCAN-D4": 5.71, "B2GP-PLYP-D3(BJ)": 5.79, "CCSD(T)": 5.79}, {"member": "Fe(C4H6)", "note": "In the reference determinant of B2GP-PLYP-D3(BJ), Fe(C4H6)⁺ is a mixture of spins (⟨S²⟩ is 4.23, against 3.75 for a pure quartet), which makes B2GP-PLYP-D3(BJ) less sure.", "ωB97M-V": 6.25, "PBE0-D3(BJ)": 6.49, "r²SCAN-D4": 6.6, "B2GP-PLYP-D3(BJ)": 6.4, "CCSD(T)": 6.56}, {"member": "Ru(C4H6)", "ωB97M-V": 6.31, "PBE0-D3(BJ)": 6.29, "r²SCAN-D4": 6.3, "B2GP-PLYP-D3(BJ)": 6.43, "CCSD(T)": 6.47}, {"member": "Rh(C4H6)", "ωB97M-V": 6.22, "PBE0-D3(BJ)": 6.19, "r²SCAN-D4": 6.16, "B2GP-PLYP-D3(BJ)": 6.02, "CCSD(T)": 6.12}, {"member": "Ir(C4H6)", "ωB97M-V": 6.19, "PBE0-D3(BJ)": 6.26, "r²SCAN-D4": 6.42, "B2GP-PLYP-D3(BJ)": 6.18, "CCSD(T)": 6.27}], "agreement": {"margin": 0.05, "all methods": {"on_each_member's_sign": {"agree": 5, "disagree": 0}, "on_each_pair's_order": {"agree": 6, "disagree": 2, "too_close_to_tell": 2}}, "PBE0-D3(BJ) against ωB97M-V": {"on_each_member's_sign": {"agree": 5, "disagree": 0}, "on_each_pair's_order": {"agree": 6, "disagree": 1, "too_close_to_tell": 3}, "mean_difference": 0.05, "mean_absolute_difference_as_percent_of_the_mean_size": 1.2, "mean_absolute_difference_in_changes_between_members_as_percent_of_their_mean_size": 49.2}, "r²SCAN-D4 against ωB97M-V": {"on_each_member's_sign": {"agree": 5, "disagree": 0}, "on_each_pair's_order": {"agree": 6, "disagree": 2, "too_close_to_tell": 2}, "mean_difference": 0.104, "mean_absolute_difference_as_percent_of_the_mean_size": 2.2, "mean_absolute_difference_in_changes_between_members_as_percent_of_their_mean_size": 82.8}, "B2GP-PLYP-D3(BJ) against ωB97M-V": {"on_each_member's_sign": {"agree": 5, "disagree": 0}, "on_each_pair's_order": {"agree": 7, "disagree": 0, "too_close_to_tell": 3}, "mean_difference": 0.03, "mean_absolute_difference_as_percent_of_the_mean_size": 1.9, "mean_absolute_difference_in_changes_between_members_as_percent_of_their_mean_size": 64.8}, "CCSD(T) against ωB97M-V": {"on_each_member's_sign": {"agree": 5, "disagree": 0}, "on_each_pair's_order": {"agree": 7, "disagree": 1, "too_close_to_tell": 2}, "mean_difference": 0.108, "mean_absolute_difference_as_percent_of_the_mean_size": 2.4, "mean_absolute_difference_in_changes_between_members_as_percent_of_their_mean_size": 70.3}}}, {"quantity": "the adiabatic electron affinity, in eV", "methods_and_checks": ["Single points in PySCF, in a triple-zeta basis with diffuse functions (quadruple zeta for CCSD(T)), on ωB97X-D3(BJ) structures, with a shared spin–orbit shift and, unless the value is vertical, zero-point energy. A member may never have been made. Each ion has the lowest form that any start reached. Other isomers weren't searched for, and may lie lower. The check that follows covers only the members that are marked as within it. On 36 measured adiabatic electron affinities of transition metals' compounds (mostly oxides and carbonyls, with only two halides), ωB97M-V is off by a mean of 0.20 eV (9.8%), which passes the limit of 12% that was set beforehand, as do its trends."], "members": [{"member": "Mo(C4H6)", "note": "The methods disagree on the spin of Mo(C4H6): the quintet is lower in PBE0-D3(BJ) and r²SCAN-D4, by up to 0.14 eV. The relaxed Mo(C4H6) is taken as the triplet in every method. The methods disagree on the spin of Mo(C4H6)⁻: the quartet is lower in PBE0-D3(BJ) and B2GP-PLYP-D3(BJ), by up to 0.22 eV. The relaxed Mo(C4H6)⁻ is taken as the sextet in every method. Its own record has more doubts.", "ωB97M-V": 0.61, "PBE0-D3(BJ)": 0.66, "r²SCAN-D4": 0.75, "CCSD(T)": 0.7}, {"member": "Fe(C4H6)", "note": "The methods disagree on the spin of Fe(C4H6)⁻: the sextet is lower in B2GP-PLYP-D3(BJ), by up to 0.07 eV. The relaxed Fe(C4H6)⁻ is taken as the quartet in every method. In ωB97M-V, Fe(C4H6)⁻ is a mixture of spins (⟨S²⟩ is 4.26, against 3.75 for a pure quartet), and no energy is corrected for that.", "ωB97M-V": 0.61, "PBE0-D3(BJ)": 0.48, "r²SCAN-D4": 0.53, "B2GP-PLYP-D3(BJ)": 0.43, "CCSD(T)": 0.51}, {"member": "Ru(C4H6)", "ωB97M-V": 0.24, "PBE0-D3(BJ)": 0.38, "r²SCAN-D4": 0.47, "B2GP-PLYP-D3(BJ)": 0.35, "CCSD(T)": 0.46}, {"member": "Rh(C4H6)", "note": "The methods disagree on the spin of Rh(C4H6)⁻: the triplet is lower in PBE0-D3(BJ) and r²SCAN-D4, by up to 0.14 eV. The relaxed Rh(C4H6)⁻ is taken as the singlet in every method.", "ωB97M-V": 0.39, "PBE0-D3(BJ)": 0.41, "r²SCAN-D4": 0.52, "B2GP-PLYP-D3(BJ)": 0.81, "CCSD(T)": 0.65}, {"member": "Ir(C4H6)", "ωB97M-V": 1.06, "PBE0-D3(BJ)": 1.07, "r²SCAN-D4": 1.07, "B2GP-PLYP-D3(BJ)": 1.18, "CCSD(T)": 1.22}]}, {"quantity": "the peak of the total cross section for ionisation by electrons, in Å²", "methods_and_checks": ["The binary-encounter-Bethe (BEB) model, on PySCF's Hartree–Fock orbitals with its threshold moved to DFT's ionisation energy, or on G₀W₀'s levels from ωB97X-D3(BJ). Both have core potentials beyond Ne. On 1 measured peak cross section of a transition metal's compound, BEB on Hartree–Fock's levels is off by 0.30 Å² (2.0%), but that is too few to judge."], "members": [{"member": "Mo(C4H6)", "note": "The methods disagree on the spin of Mo(C4H6): the quintet is lower in PBE0-D3(BJ) and r²SCAN-D4, by up to 0.14 eV. The relaxed Mo(C4H6) is taken as the triplet in every method.", "BEB on Hartree–Fock's levels": 17.2, "BEB on G₀W₀'s levels": 20.1}, {"member": "Fe(C4H6)", "BEB on Hartree–Fock's levels": 13.0, "BEB on G₀W₀'s levels": 15.1}, {"member": "Ru(C4H6)", "BEB on Hartree–Fock's levels": 17.5, "BEB on G₀W₀'s levels": 20.2}, {"member": "Rh(C4H6)", "BEB on Hartree–Fock's levels": 16.1, "BEB on G₀W₀'s levels": 19.7}, {"member": "Ir(C4H6)", "BEB on Hartree–Fock's levels": 16.1, "BEB on G₀W₀'s levels": 19.4}], "agreement": {"BEB on G₀W₀'s levels against BEB on Hartree–Fock's levels": {"on_each_member's_sign": {"agree": 5, "disagree": 0}, "on_each_pair's_order": {"agree": 9, "disagree": 0, "too_close_to_tell": 1}, "mean_difference": 2.92, "mean_absolute_difference_as_percent_of_the_mean_size": 18.3, "mean_absolute_difference_in_changes_between_members_as_percent_of_their_mean_size": 35.6}}}, {"quantity": "the mean static electronic polarisability, in Å³", "methods_and_checks": ["ωB97M-V without its VV10 term, in PySCF, with all electrons in x2c-TZVPPall and diffuse functions. The polarisability is the electronic part alone, from the dipole in small static fields. The check that follows covers only the members that are marked as within it. On 16 measured polarisabilities (of hydrides, halides, three metallocenes and OsO4), ωB97M-V is off by a mean of 0.31 Å³ (3.6%), which passes the limit of 6% that was set beforehand, as do its trends."], "members": [{"member": "Mo(C4H6)", "note": "The methods disagree on the spin of Mo(C4H6): the quintet is lower in PBE0-D3(BJ) and r²SCAN-D4, by up to 0.14 eV. The relaxed Mo(C4H6) is taken as the triplet in every method.", "ωB97M-V": 14.0}, {"member": "Fe(C4H6)", "ωB97M-V": 13.8}, {"member": "Ru(C4H6)", "ωB97M-V": 11.9}, {"member": "Rh(C4H6)", "ωB97M-V": 12.2}, {"member": "Ir(C4H6)", "ωB97M-V": 14.4}]}]}